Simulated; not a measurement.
{"formula": "Sr2Pd3CuSn4", "space_group": "P-4m2", "property": "surface energy and work function", "of": {"face": "(0 0 1)", "terminations": ["Sr, with Sn at 1.33 Å beneath it as cut", "Pd, with 2 Sn at 1.43 Å beneath it as cut"]}, "method": {"name": "r²SCAN on a slab", "program": "dft", "known_error": "In our r²SCAN tests, work functions were 0.2 eV too low on average and up to 0.7 (37 faces of 16 crystals), and five elements' mean surface energies within 21% of measurement; compounds' are untested."}, "notes": ["The surface stress is rough: in our test on one face of a metal, it went from 0.8 to 1.9 N/m with the mesh and the thickness.", "The cut breaks 18.8 Sr–Pd (3.53 Å), 18.8 Sr–Sn (3.61 Å) and 4.7 Pd–Sn (2.68 Å) bonds per nm², for the two new faces together.", "The slab's two sides differ, so its energy and stress are their means, and any pair of numbers is in the order of the terminations.", "The slab is bare and stoichiometric. A learned potential (PET-OMat) chose its cut and starting positions, from which r²SCAN relaxed it, with its middle held. A reconstruction may have been missed, and no other thickness was tried.", "The values leave out spin–orbit coupling."], "structure": {"cell": {"a": 4.607, "c": 10.844}, "sites": [["Sr", "2g", 0, 0.5, 0.2432], ["Pd", "1a", 0, 0, 0], ["Pd", "2g", 0, 0.5, 0.6323], ["Cu", "1b", 0.5, 0.5, 0], ["Sn", "1c", 0.5, 0.5, 0.5], ["Sn", "1d", 0, 0, 0.5], ["Sn", "2g", 0, 0.5, 0.8796]], "relaxed_in": "r²SCAN", "starting_structure": "a calculated one from the Alexandria database", "slab": {"atoms": 10, "thickness_A": 10.8, "surface_cell": {"a": 4.61, "b": 4.61, "gamma": 90.0}}}, "values": {"mean_surface_energy_J_per_m2": 1.01, "work_function_eV": [1.97, 4.44], "mean_tensile_surface_stress_averaged_over_directions_N_per_m": -0.2, "outer_atoms_move_out_from_slab_middle_A": [{"Sr": -0.35}, {"Pd": -0.14}]}, "ground_state": {"method": "r²SCAN", "program": "dft", "energy_above_hull_meV_per_atom": 16, "magnetic_order": "none"}, "notes_on_the_results": {"notes": ["Another cut of this face gives 1.0 J/m², as the mean of its two sides."]}, "run_times": {"this_property": ["The learned potential PET-OMat, first guess at the structure, which DFT may not use (10 atoms): 11 s on 4 vCPUs (AMD EPYC).", "The learned potential PET-OMat, screening and relaxations of candidate slabs, 3 runs (at most 112 atoms): from 35 s (1 face) to 4.3 min (13 faces) on 16 vCPUs (AMD EPYC), summing to 5.5 min.", "r²SCAN relaxation in a fixed cell, 4 runs (cell with vacuum): from 99 s (10 atoms, 64 k-points, 4 steps) to 15 min (40 atoms, 18 k-points, 13 steps) on 16 vCPUs (AMD EPYC), summing to 26 min.", "r²SCAN single point, 7 runs: from 14 s (10 atoms, 864 k-points) to 3.4 min (40 atoms, 45 k-points, cell with vacuum) on 16 vCPUs (AMD EPYC), summing to 12 min.", "r²SCAN single point (10 atoms, 144 k-points, cell with vacuum): 98 s on 4 vCPUs (AMD EPYC).", "Together these used 12 vCPU-hours.", "These runs were for 4 cuts of its faces together."]}}